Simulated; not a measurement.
{"formula": "TlCeBr6", "space_group": "R-3", "property": "relaxed structure and formation energy", "method": {"name": "r²SCAN+rVV10", "program": "our DFT code", "known_error": "On compounds with a large volume per atom in our tests, it missed measured formation enthalpies by 0.06 eV per atom and volumes by 1.7% on average. Its competing phases and elements may have used any of our builds. Put on one zero, their energies agreed within 0.13 meV per atom in nine of ten, but about one magnetic run in fifty ended in another state."}, "notes": ["A learned potential took the relaxation's first steps, and DFT finished it. No distortion of lower symmetry was looked for, except any that an order of spins or orbitals brings, so the crystal may be unstable against one.", "The values with spin–orbit coupling rest on a further run, with no atom moved and the spins started along c. All the others leave it out. In our tests on six compounds, our DFT code and VASP differed by 0.01 eV per atom on average in the coupling's effect on the formation energy.", "The hull is built from a list of measured and predicted phases of these elements, in the same method. Most of those were relaxed by a learned potential and then loosely by DFT, which in a few left the potential's cell as it was.", "Without spin–orbit coupling, which lowers free atoms of Tl, Pb, Bi and Po, the cohesive energy is too high.", "The states at the Fermi level are averaged over about 0.1 eV.", "The formation energy is relative to hcp Tl, fcc Ce and solid Br₂.", "Our list of phases has no other structure of this formula, so none was compared.", "r²SCAN leaves the 4f electron of trivalent Ce at the Fermi level, which can make an insulator a metal. A partly filled 4f shell has several states in r²SCAN, and a calculation can end in one that is up to 0.1 eV per atom above the lowest.", "Without a U, r²SCAN+rVV10 can turn an insulating oxide or halide with moments into a metal.", "r²SCAN+rVV10 can give a metal moments that are too large, or that the real one lacks, and can choose the wrong order.", "The moment on Ce is the spin alone, without the orbital moment, which opposes the spin and is usually larger."], "caution": "Some of these results are doubtful; see the notes after them.", "values": {"formation_energy_eV_per_atom": -1.293, "energy_above_hull_meV_per_atom": 88, "cohesive_energy_eV_per_atom": 3.24, "band_gap_eV": 0.0, "states_at_fermi_level_per_eV_per_atom": 0.31, "unenhanced_sommerfeld_coefficient_mJ_per_K2_per_mol_of_atoms": 0.73, "density_g_per_cm3": 5.14, "volume_Å3_per_atom": 33.28, "magnetic_order": "ferromagnetic", "kind_of_order_is_decided_in_this_method": false, "net_moment_μB_per_formula_unit": 0.94, "formation_energy_with_spin_orbit_eV_per_atom": -1.281, "band_gap_with_spin_orbit_eV": 0.0, "states_at_fermi_level_with_spin_orbit_per_eV_per_atom": 0.35, "dimensions_of_bonding": 3, "is_polar": false, "nearest_neighbours_Å": {"Ce–Br": 2.8, "Tl–Br": 2.9}, "neighbours": {"Tl": "6 Br at 2.90 Å [TlBr₆ octahedron]", "Ce": "6 Br at 2.80 Å [CeBr₆ octahedron]", "Br": "1 Ce at 2.80 Å and 1 Tl at 2.90 Å"}, "lowest_mixture_of_other_formulas": [{"formula": "CeBr3", "space_group": "P6_3/m", "share_of_atoms": 0.5, "formation_energy_eV_per_atom": -2.185, "structure_is_from": "the Materials Project"}, {"formula": "TlBr3", "space_group": "C2/m", "share_of_atoms": 0.5, "formation_energy_eV_per_atom": -0.577, "structure_is_by_analogy": true}], "energy_above_that_mixture_meV_per_atom": 88}, "structure": {"cell": {"a": 6.9, "c": 19.37}, "sites": [["Tl", "3a", 0, 0, 0], ["Ce", "3b", 0, 0, 0.5], ["Br", "18f", -0.0101, 0.3427, 0.0843]], "relaxed_in": "r²SCAN+rVV10", "before_relaxation": {"source": "a calculated one from the Alexandria database", "space_group": "R-3", "cell": {"a": 7.192, "c": 19.8}, "sites": [["Tl", "3a", 0, 0, 0], ["Ce", "3b", 0, 0, 0.5], ["Br", "18f", 0.0078, 0.3509, 0.0857]]}}, "notes_on_the_results": {"notes": ["Another state ties with parallel spins, which are shown by convention.", "Through its 6 Br, Tl shares corners with 6 Ce. Through its 6 Br, Ce shares corners with 6 Tl.", "The magnetic order is undecided, since the lowest states are too close to rank with confidence."]}, "run_times": {"relaxation_and_ground_state": ["The learned potential PET-MAD, first guess at the structure, which DFT may not use (8 atoms): 11 s on 4 vCPUs (AMD EPYC).", "Our DFT code, r²SCAN+rVV10 single point, 6 runs (8 atoms): from 8 s (50 k-points, spin-polarised) to 16 s (108 k-points, spin-polarised, light settings) on 4 vCPUs (Intel Xeon), summing to 75 s.", "Our DFT code, r²SCAN+rVV10 single point, 11 runs (spin-polarised): from 4 s (8 atoms, 128 k-points, light settings) to 84 s (32 atoms, 64 k-points, light settings) on 16 vCPUs, summing to 3.5 min.", "Our DFT code, r²SCAN+rVV10 relaxation, 2 runs (spin-polarised): 19 s (8 atoms, 162 k-points, 7 steps) and 28 s (16 atoms, 72 k-points, 5 steps) on 16 vCPUs (Intel Xeon).", "Our DFT code, r²SCAN+rVV10 single point with band energies, 3 runs (8 atoms, 432 k-points, spin-polarised): from 7 s (bands at 53 k-points) to 19 s (bands at 138 k-points) on 16 vCPUs, summing to 42 s.", "Our DFT code, r²SCAN+rVV10 single point with density of states (8 atoms, 81 k-points, 648-point k-mesh for the density of states, spin-polarised): 16 s on 16 vCPUs (Intel Xeon).", "Our DFT code, r²SCAN+rVV10+SOC single point with density of states (8 atoms, 81 k-points, 648-point k-mesh for the density of states): 45 s on 16 vCPUs (Intel Xeon).", "Together these used 1.7 vCPU-hours."]}}